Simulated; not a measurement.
{"formula": "RbPbSbBr6", "space_group": "P312", "property": "orbital make-up of the electronic states", "method": {"name": "r²SCAN+rVV10, with Löwdin's projections of the states", "program": "our DFT code", "known_error": "In our tests on 61 crystals, our DFT code and VASP agreed within 0.05 eV on a centre and 1 point on a share nine times in ten, but another choice of orbitals often changes a share by 10 to 60% of itself, and typically moves a centre by 0.1 eV, or by 0.3 for an early metal's d and 0.7 for a metal's p."}, "notes": ["Our DFT code projects the states on free atoms' orbitals, made orthogonal by Löwdin's method, and our own script averages over energy, so counts and shares are approximate.", "A shell's centre is the mean energy of the middle 80% of its filled states, over all its element's atoms, and its marks are the means around their 10% and 90% points. Its count includes its share of the bonds, so a formally empty shell has one too.", "Energies are from the valence-band top, and states are counted down to −17 eV. A shell may have gaps between its marks, so its centre is a mean and needn't be a level. Weight in a distant band can pull a mark far out, and the centre too.", "The shares of the highest filled and the lowest empty state are means over any states that are degenerate with them. Those within 0.3 eV can differ, since a flatter band nearby can outweigh that state.", "The rest of the states lies in shells that aren't named, such as most elements' outer s, or in no orbital, as between the atoms. Most metals' empty p shells aren't projected on, so their neighbours' counts and shares take in part of that weight.", "These states are calculated without spin–orbit coupling, which would split Br 4p, Pb 6p, Rb 4p and Sb 5p.", "The remaining notes are on the crystal's structure and ground state.", "Without spin–orbit coupling, the gap in r²SCAN+rVV10 of a halide of Tl or Pb is typically about 10% too narrow.", "With spin–orbit coupling a gap in r²SCAN+rVV10 is usually too narrow, so it needn't be nearer the real one than the gap without."], "structure": {"cell": {"a": 7.559, "c": 7.058}, "sites": [["Rb", "1a", 0, 0, 0], ["Pb", "1d", "1/3", "2/3", 0.5], ["Sb", "1f", "2/3", "1/3", 0.5], ["Br", "6l", 0.3839, 0.0208, 0.2609]], "relaxed_in": "r²SCAN+rVV10", "starting_structure": "a calculated one from the Alexandria database"}, "values": {"filled_shells": {"Rb 4p": {"electrons_per_atom": 6.0, "centre_eV": -9.63, "lower_mark_eV": -9.7, "upper_mark_eV": -9.6}, "Pb 6s": {"electrons_per_atom": 2.0, "centre_eV": -6.37, "lower_mark_eV": -7.7, "upper_mark_eV": -0.5}, "Pb 6p": {"electrons_per_atom": 1.4, "centre_eV": null, "lower_mark_eV": null, "upper_mark_eV": -1.9}, "Sb 5s": {"electrons_per_atom": 2.0, "centre_eV": -7.34, "lower_mark_eV": -11.0, "upper_mark_eV": -0.1}, "Sb 5p": {"electrons_per_atom": 2.1, "centre_eV": null, "lower_mark_eV": null, "upper_mark_eV": -3.1}, "Br 4p": {"electrons_per_atom": 5.4, "centre_eV": -1.74, "lower_mark_eV": -3.5, "upper_mark_eV": -0.7}}, "shares_within_0.3_eV_of_the_valence_band_top_percent": {"Br 4p": 79, "Sb 5s": 19, "Pb 6s": 1, "the rest": 1}, "shares_within_0.3_eV_of_the_conduction_band_bottom_percent": {"Sb 5p": 49, "Br 4p": 21, "Pb 6p": 18, "the rest": 12}, "shares_of_the_highest_filled_state_percent": {"Br 4p": 78, "Sb 5s": 20, "Pb 6s": 1, "the rest": 1}, "shares_of_the_lowest_empty_state_percent": {"Sb 5p": 39, "Pb 6p": 26, "Br 4p": 14, "the rest": 21}}, "ground_state": {"method": "r²SCAN+rVV10", "program": "our DFT code", "energy_above_hull_meV_per_atom": 54, "magnetic_order": "none"}, "notes_on_the_results": {"notes": ["Part of Pb 6p lies far down, among the s bands, which pull its lower mark down to −14.1 eV, and can pull its centre too, which comes out at −3.83 eV, so neither is given as a value.", "Part of Sb 5p lies far down, among the s bands, which pull its lower mark down to −12.3 eV, and can pull its centre too, which comes out at −4.21 eV, so neither is given as a value.", "The highest energy at which Rb 4p holds most of the states is −9.60 eV, and the next band begins 1.00 eV above that."]}, "run_times": {"this_property": ["Our DFT code, r²SCAN+rVV10 single point with density of states (9 atoms, 4×4×4 k-mesh, 648-point k-mesh for the density of states): 38 s on 16 vCPUs (Intel Xeon)."]}}